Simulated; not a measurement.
{"formula": "NiSn(SO4)2", "space_group": "C2/m", "property": "surface energy and band edges", "of": {"face": "(1 1 0)", "termination": "half a plane of O, with S at 1.49 Å, half a plane of O at 1.80 Å and 2 O at 2.03 Å beneath it as cut"}, "method": {"name": "r²SCAN+U (U = 2.4 eV on Ni) on a slab", "program": "dft"}, "notes": ["The cut isn't flat, but goes round some atoms.", "The cut breaks 5.7 Ni–O (2.08 Å) and 5.7 Sn–O (2.55 Å) bonds per nm², for the two new faces together.", "With a U, the d or f electrons at a face may have several states, and no other was sought.", "The slab is bare and stoichiometric. A learned potential (PET-OMat) chose its cut and starting positions, from which r²SCAN+U relaxed it.", "The values leave out spin–orbit coupling.", "The remaining notes are on the crystal's structure and ground state.", "In our tests on oxides of divalent Mn or Ni, the gap in r²SCAN with a U was mostly too narrow, by up to 1.8 eV.", "r²SCAN+U can choose the wrong magnetic order, or give one to a crystal that really has none."], "caution": "Some of these results are doubtful; see the notes after them.", "values": {"surface_energy_J_per_m2": null, "ionisation_energy_eV": null, "electron_affinity_eV": null}, "structure": {"cell": {"a": 8.059, "b": 5.218, "c": 7.318, "beta": 93.63}, "sites": [["Ni", "2a", 0, 0, 0], ["Sn", "2c", 0, 0, 0.5], ["S", "4i", 0.3684, 0, 0.2169], ["O", "4i", 0.246, 0, 0.0626], ["O", "4i", 0.2982, 0, 0.3986], ["O", "8j", 0.0235, 0.2671, 0.7923]], "relaxed_in": "r²SCAN+U (U = 2.4 eV on Ni)", "starting_structure": "a calculated one from the Alexandria database", "slab": {"atoms": 48, "thickness_A": 17.5, "surface_cell": {"a": 4.8, "b": 7.32, "gamma": 93.0}}}, "ground_state": {"method": "r²SCAN+U", "program": "dft", "energy_above_hull_meV_per_atom": 47, "magnetic_order": "antiferromagnetic"}, "notes_on_the_results": {"notes": ["More than 3.5 Å below the face, neighbouring atoms move 0.6 Å against each other as the slab relaxes, so it may no longer be a piece of this crystal. So its figures are unreliable, and none is given as a value."], "on_the_method": {"known_error": "None applies, since it gives no value."}}, "run_times": {"this_property": ["The learned potential PET-OMat, first guess at the structure, which DFT may not use (24 atoms): 12 s on 4 vCPUs (AMD EPYC).", "The learned potential PET-OMat, screening and relaxations of candidate slabs, 4 runs: from 1.7 min (at most 96 atoms, 1 face) to 14 min (at most 96 atoms, 12 faces) on 16 vCPUs, summing to 28 min.", "r²SCAN+U relaxation in a fixed cell, 7 runs (spin-polarised, cell with vacuum): from 81 s (48 atoms, 8 k-points, 6 steps) to 13 min (120 atoms, 6 k-points, 11 steps) on 16 vCPUs (Intel Xeon), summing to 27 min.", "r²SCAN+U single point, 12 runs (spin-polarised): from 11 s (24 atoms, 45 k-points) to 4.0 min (120 atoms, 6 k-points, cell with vacuum) on 16 vCPUs, summing to 16 min.", "r²SCAN+U single point with band energies, 4 runs (spin-polarised): from 13 s (24 atoms, 30 k-points, bands at 1 k-point) to 7.2 min (120 atoms, 6 k-points, bands at 17 k-points, cell with vacuum) on 16 vCPUs (Intel Xeon), summing to 18 min.", "r²SCAN+U single point with band energies (24 atoms, 18 k-points, bands at 1 k-point, spin-polarised): 17 s on 4 vCPUs (Intel Xeon).", "HSE06 single point with band energies (24 atoms, 18 k-points, bands at 6 k-points, spin-polarised): 36 s on 16 vCPUs (Intel Xeon).", "HSE06 single point, 2 runs (spin-polarised, cell with vacuum): 2.9 min (48 atoms, 6 k-points) and 6.7 min (72 atoms, 4 k-points) on 16 vCPUs (Intel Xeon).", "Together these used 27 vCPU-hours.", "These runs were for 4 cuts of its faces together."]}}